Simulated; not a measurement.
{"material": "amorphous Hf₅₅Ba₃₉La₆ oxide", "nominal_atomic_percent": {"Ba": 15.12, "Hf": 21.32, "La": 2.33, "O": 61.24}, "how_its_cells_were_made": "The learned potential PET-MAD-S 1.6 cooled 6 melts of about 99 atoms (starting temperature 4400 to 4500 K) at 98 to 99 K/ps, with its pressure corrected to DFT's, to 45% of their starting temperature, and then to 300 K in a few ps. VASP, in r²SCAN+rVV10 without spin, then relaxed each glass's atoms and volume at 0 K. Springs kept the hot anions from pairing. So fast a quench leaves more disorder than a real glass has, and the composition may really crystallise or unmix.", "cell": "Number 1 of 6. One cell's values scatter about the glass's.", "atoms_in_the_cell": {"Ba": 15, "Hf": 21, "La": 2, "O": 60}, "structure": {"method": "A learned potential's quench, last relaxed in r²SCAN+rVV10 by our DFT code.", "cubic_cell_side_angstrom": 11.747, "positions_angstrom": {"Ba": [[3.36, 6.15, 9.92], [5.05, 9.84, 4.28], [5.46, 9.06, 0.64], [9.41, 8.91, 0.86], [1.0, 10.17, 3.98], [5.63, 5.24, 2.04], [4.17, 10.9, 8.82], [1.34, 8.66, 7.4], [10.0, 2.63, 9.82], [1.44, 9.5, 0.23], [10.26, 7.09, 8.86], [8.14, 7.14, 4.65], [9.75, 4.01, 5.95], [11.58, 1.09, 6.96], [3.5, 0.76, 1.69]], "Hf": [[3.82, 2.9, 7.91], [0.56, 2.16, 3.57], [6.23, 4.23, 5.47], [3.94, 6.98, 5.82], [9.11, 10.25, 6.76], [7.1, 4.74, 8.61], [3.14, 0.7, 5.96], [9.05, 0.42, 4.3], [10.81, 10.6, 9.65], [6.06, 1.37, 4.05], [2.99, 7.66, 2.47], [9.05, 3.79, 2.59], [5.98, 2.33, 10.38], [1.85, 1.37, 10.08], [7.67, 0.68, 1.3], [7.62, 10.69, 9.9], [7.08, 0.98, 7.38], [1.03, 5.0, 7.36], [3.04, 4.06, 4.32], [8.04, 5.91, 11.28], [10.96, 0.96, 0.97]], "La": [[6.45, 8.18, 7.9], [0.43, 6.14, 4.03]], "O": [[6.35, 0.53, 9.49], [0.64, 0.45, 2.33], [0.53, 1.95, 11.48], [7.12, 11.65, 4.99], [7.38, 2.64, 8.63], [11.43, 3.57, 7.74], [5.08, 3.16, 3.85], [0.84, 7.98, 2.56], [9.14, 1.65, 0.29], [7.51, 4.62, 3.93], [6.2, 4.32, 10.49], [1.09, 6.41, 8.68], [9.37, 11.63, 2.33], [6.96, 6.58, 9.46], [10.9, 10.22, 7.54], [5.8, 7.81, 5.69], [5.31, 4.23, 7.51], [3.24, 2.86, 5.99], [6.08, 0.05, 2.46], [2.44, 4.07, 8.61], [0.27, 0.46, 9.34], [8.98, 0.65, 6.53], [9.76, 10.34, 4.85], [6.16, 1.85, 0.48], [11.38, 6.15, 6.27], [6.93, 2.39, 5.77], [5.99, 9.45, 9.86], [4.04, 2.27, 9.96], [9.71, 6.81, 11.35], [8.89, 4.86, 9.47], [7.55, 5.33, 6.66], [3.13, 9.8, 2.33], [2.41, 5.56, 5.94], [3.01, 10.55, 6.42], [2.42, 2.71, 2.93], [10.48, 1.78, 4.61], [3.22, 7.5, 0.47], [0.41, 9.14, 9.72], [2.46, 1.24, 8.01], [0.88, 3.85, 4.68], [7.57, 10.76, 0.17], [2.76, 8.11, 4.73], [10.82, 2.75, 2.19], [5.0, 1.07, 7.15], [7.23, 10.61, 7.67], [3.94, 7.58, 7.75], [7.93, 1.97, 3.09], [2.65, 5.66, 3.06], [7.15, 7.19, 0.74], [2.72, 11.63, 10.93], [10.94, 10.93, 11.7], [4.96, 7.6, 2.81], [4.72, 5.37, 4.85], [9.14, 9.33, 9.88], [9.15, 0.13, 9.2], [8.22, 4.5, 1.01], [4.24, 0.54, 4.34], [1.38, 0.85, 4.98], [8.62, 8.33, 6.82], [10.05, 5.25, 3.5]]}}, "density": {"method": "The volume that VASP's r²SCAN+rVV10 gave after the learned potential's quench.", "known_error": "It was 4% from the measured density (root mean square) in 45 oxide glasses and dense films.", "g_per_cm3": 7.22}, "thermal_conductivity": {"method": "Calculated by the harmonic theory of Allen and Feldman, in r²SCAN+rVV10 without spin, by our plane-wave PAW DFT code. That relaxed the cell's atoms again at its volume, to 0.003 eV/Å, and found its force constants by perturbation theory, at 500 eV and Γ. They were interpolated to 4×4×4 wavevectors, with the long-ranged forces of the Born charges. A mode's diffusivity sums its couplings to the others by the heat flux, and we gave that sum's delta function a Gaussian's standard deviation of 0.91 meV, which is four spacings of the lower half of the modes. The modes have Bose–Einstein statistics, and the structure is frozen at every temperature. Anharmonicity, the long free paths of sound waves, any electrons' heat and a film's interfaces are left out.", "known_error": "It usually reads low, and it failed its check on films. For about 55 bulk oxide glasses at room temperature, it gave a median 0.8 of the measured value, and 0.65 to 1.1 for eight in ten. About a quarter of those were measured as diffusivities, which we multiplied by our own heat capacities. For 19 oxide and nitride films the median was 0.8 too, but that range was 0.5 to 1.6, and it predicted the changes between one laboratory's films no better than assuming none. In–Zn and In–Ga–Zn oxides read 0.45 to 0.75, and no oxide of Hf or Zr could be checked. Other temperatures are nearly unchecked, and the cold values can be much lower still, as Si₃N₄'s was at 100 K.", "at_300_k_w_per_m_k": 0.586, "along_x_y_and_z_at_300_k_w_per_m_k": [0.597, 0.559, 0.603], "by_temperature_w_per_m_k": {"100 K": 0.327, "150 K": 0.428, "200 K": 0.501, "250 K": 0.551, "300 K": 0.586, "400 K": 0.628, "500 K": 0.651, "600 K": 0.665}}, "dielectric_response": {"method": "Perturbation theory in r²SCAN+rVV10 by our DFT code, on a shifted 2×2×2 mesh, with the ions' part from the harmonic modes at Γ. One soft mode can dominate that part in a cell.", "known_error": "These weren't themselves checked against measurements. In 356 oxide cells both constants were a median 2% above those of a method in VASP, whose static constant erred by about 25% against measured oxides. That one was 1.6 to 1.8 times too high for five of nine films with much La or Zr, and only 0.4 to 0.6 of the four highest measured constants, those of Nb₂O₅, SrTa₂O₆, LaLuO₃ and a bismuth borate.", "electronic_dielectric_constant": 3.76, "static_dielectric_constant": 17.0, "mean_born_charges_e": {"Ba": 2.75, "Hf": 4.63, "La": 3.95, "O": -2.44}}, "run_times": ["r²SCAN+rVV10 relaxation, perturbation theory with a field and Allen–Feldman sums in our DFT code (98 atoms): 694 s on 16 vCPUs (AMD EPYC)."]}